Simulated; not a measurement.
{"formula": "RbNa2PuF6", "space_group": "R3", "property": "effective masses", "method": {"name": "r²SCAN without spin–orbit coupling or phonons, as the bare bands' conductivity masses, averaged over each edge's carriers at 300 K", "program": "The DFT code and BoltzTraP2 26.3.1"}, "notes": ["A carrier's mass is the harmonic mean over directions.", "The distance to the next band is the least at one k-point, among the states within 0.1 eV of the edge.", "The masses are averaged over magnetic domains.", "A density-of-states mass is that of one band with both spins which would hold as many carriers.", "The moments are held in their order, which a real crystal may have lost at 300 K. Another order, even of nearly the same energy, can halve or double a heavy mass.", "Values are capped at 50 mₑ. A heavier mass is only rough, and the interpolation's noise can make it far too light.", "In reality an actinide's 5f bands are much changed by spin–orbit coupling and by correlation, which are left out, so the figures for any edge that is made of them are only a rough guide.", "Coordinates of k are in the reciprocal axes of the conventional cell.", "The remaining notes are on the crystal's structure and ground state.", "A partly filled 5f shell has several states in r²SCAN, and a calculation can end in one that is up to 0.1 eV per atom above the lowest, with another gap and another ranking of the magnetic orders.", "r²SCAN puts the filled 5f levels of plutonium too high and the empty ones too low, so the real gap may be much wider than r²SCAN's, as it was by 1.5 to 2 eV in our tests of three dioxides.", "With spin–orbit coupling a gap in r²SCAN is usually too narrow, so it needn't be nearer the real one than the gap without.", "r²SCAN can choose the wrong magnetic order, or give one to a crystal that really has none."], "caution": "Some of these results are doubtful; see the notes after them.", "structure": {"cell": {"a": 6.075, "c": 15.585}, "sites": [["Rb", "3a", 0, 0, 0], ["Na", "3a", 0, 0, 0.2263], ["Na", "3a", 0, 0, 0.7368], ["Pu", "3a", 0, 0, 0.5241], ["F", "9b", 0.0254, 0.3381, 0.8069], ["F", "9b", 0.1204, 0.7542, 0.2946]], "relaxed_in": "r²SCAN", "starting_structure": "a calculated one from the Alexandria database"}, "values": {"electron_mass_mₑ": "over 50", "electron_masses_by_direction_mₑ": {"in the ab plane": "over 50", "along c": "over 50"}, "electron_density_of_states_mass_mₑ": 27, "effective_density_of_conduction_states_at_300_K_per_cm3": 3.5e+21, "conduction_bottom_at": "zone-boundary point k = (0, 0.5, 1)", "distance_to_the_next_conduction_band_of_its_spin_eV": 0.07, "distance_to_the_conduction_bottom_of_the_other_spin_eV": 1.06, "hole_mass_mₑ": "over 50", "hole_masses_by_direction_mₑ": {"in the ab plane": "over 50", "along c": "over 50"}, "hole_density_of_states_mass_mₑ": 34, "effective_density_of_valence_states_at_300_K_per_cm3": 5.1e+21, "valence_top_at": "zone-boundary point k = (0.5, 0, 0.5)", "distance_to_the_next_valence_band_of_its_spin_eV": 0.14, "distance_to_the_valence_top_of_the_other_spin_eV": "over 3"}, "ground_state": {"method": "r²SCAN", "program": "dft", "energy_above_hull_meV_per_atom": 67, "magnetic_order": "ferromagnetic", "kind_of_order_is_decided_in_this_method": false}, "notes_on_the_results": {"notes": ["Electrons, whose edge lies at the zone-boundary point k = (0, 0.5, 1): 320 mₑ in the ab plane and 190 along c, with a harmonic mean of 260. Their density-of-states mass, that of one band with both spins which would hold as many carriers as all their valleys do, is 26.7 mₑ. At the edge's own wavevector, the next band of its spin lies 0.12 eV higher. Among the states within 0.1 eV of the edge, that vertical distance falls to about 0.07 eV. The other spin's edge lies about 1.06 eV higher.", "The valence band comes within 0.02 eV of its top at the zone-boundary point k = (0, 0.5, 1) too.", "Holes, whose edge lies at the zone-boundary point k = (0.5, 0, 0.5): 1400 mₑ in the ab plane and 15000 along c, with a harmonic mean of 2000. Their band comes within 0.02 eV of that edge at the zone-boundary point k = (0, 0.5, 1), where the gap counts as direct. Their density-of-states mass, that of one band with both spins which would hold as many carriers as all their valleys do, is 34.5 mₑ. At the edge's own wavevector, the next band of its spin lies 0.14 eV lower. Among the states within 0.1 eV of the edge, that vertical distance is no smaller. The other spin's edge lies about 4.65 eV lower.", "HSE06 puts the conduction bottom at Γ, so the electrons' masses may differ from these.", "The gap of these bands, 1.25 eV, is well under HSE06's, 3.76, so their edges may be other states than the real ones, or have other shapes.", "The remaining notes are on the crystal's structure and ground state.", "The ground state's moments on plutonium are the spins alone, without the orbital moments that spin–orbit coupling brings. The real moments on plutonium, and their order, may be quite different, or they may vanish.", "The magnetic order is undecided, since the lowest states are too close to rank with confidence.", "A distortion to a lower symmetry strains the crystal by up to 0.6% and shifts atoms by up to 0.06 Å, which is averaged out in the structure that is given."], "on_the_method": {"known_error": "We have no test on magnets or on bands as narrow as its electrons' and holes', whose masses depend strongly on the functional, and whose real carriers often hop as small polarons."}}, "run_times": {"this_property": ["r²SCAN single point with band energies, 5 runs (10 atoms, 6×6×6 k-mesh, spin-polarised): from 43 s (bands at 172 k-points) to 2.7 min (bands at 320 k-points) on 16 vCPUs, summing to 10 min.", "BoltzTraP2, band interpolation and Boltzmann transport (10 atoms, 5 bands, 172 irreducible k-points): 5 s on 4 vCPUs (Intel Xeon).", "Together these used 2.7 vCPU-hours."]}}